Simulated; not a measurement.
{"formula": "Ca2Zn4GaGe3", "space_group": "P-4m2", "property": "plasma frequency and Fermi velocity", "method": {"name": "r²SCAN", "program": "The DFT code and BoltzTraP2 26.3.1", "known_error": "In our tests on 28 metals, its plasma frequencies missed the measured ones by 13% in the median and were mostly too high, most of all in the magnets Fe and FeSn, at 1.7 and 2.6 times the measured."}, "notes": ["BoltzTraP2 interpolated the bands from 4752 irreducible k-points. The sums over the Fermi surface are at 300 K, without spin–orbit coupling. The plasma frequency is Drude's, unscreened. All electrons are taken to have one mean free path λ, which isn't calculated. Correlations that make electrons heavier are left out."], "structure": {"cell": {"a": 4.19, "c": 10.763}, "sites": [["Ca", "2g", 0, 0.5, 0.2473], ["Zn", "1a", 0, 0, 0], ["Zn", "1b", 0.5, 0.5, 0], ["Zn", "2g", 0, 0.5, 0.6375], ["Ga", "1c", 0.5, 0.5, 0.5], ["Ge", "1d", 0, 0, 0.5], ["Ge", "2g", 0, 0.5, 0.8627]], "relaxed_in": "r²SCAN", "starting_structure": "a calculated one from the Alexandria database"}, "values": {"plasma_frequency_eV": 4.6, "rms_fermi_velocity_1e5_m_per_s": 9.22, "resistivity_times_mean_free_path_1e-16_ohm_m2": 23.8, "lowest_plasma_frequency_eV": 1.55, "highest_plasma_frequency_eV": 5.53, "resistivity_times_mean_free_path_along_best_axis_1e-16_ohm_m2": 16.9, "resistivity_times_mean_free_path_along_worst_axis_1e-16_ohm_m2": 124}, "ground_state": {"method": "r²SCAN", "program": "dft", "energy_above_hull_meV_per_atom": 2, "magnetic_order": "none"}, "notes_on_the_results": {"notes": ["The plasma frequency is 5.53 eV in the ab plane and 1.55 along c, with a root mean square of 4.60. On their own k-mesh, these sums have 0.18 states per eV and atom at the Fermi level.", "The resistivity times λ is 16.9 × 10⁻¹⁶ Ω m² in the ab plane and 124 along c, with a harmonic mean of 23.8."]}, "run_times": {"this_property": ["r²SCAN single point with band energies (10 atoms, 256 k-points, bands at 50 k-points): 26 s on 4 vCPUs (AMD EPYC).", "r²SCAN single point with band energies, 11 runs (10 atoms, 256 k-points): from 13 s (bands at 115 k-points) to 75 s (bands at 2,376 k-points) on 16 vCPUs, summing to 6.5 min.", "BoltzTraP2, band interpolation and Boltzmann transport, 5 runs (10 atoms, 3 bands): from 4 s (276 irreducible k-points) to 25 s (1,768 irreducible k-points) on 4 vCPUs (AMD EPYC), summing to 48 s.", "BoltzTraP2, band interpolation and Boltzmann transport (10 atoms, 3 bands, 4,752 irreducible k-points): 2.4 min on 32 vCPUs (AMD EPYC).", "Together these used 3.1 vCPU-hours."]}}